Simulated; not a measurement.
{"formula": "Co2FeGeO6", "space_group": "R3", "property": "lattice thermal conductivity", "of": {"temperature_K": 600}, "method": {"name": "the phonons' Boltzmann equation with three-phonon, four-phonon and isotope scattering but none by spins, and wave-like tunnelling between branches, on forces from r²SCAN+U", "program": "The DFT code, phono3py 4.13 and FourPhonon 1.3, with our own scripts for the force constants", "known_error": "In our test of r²SCAN near 300 K on 44 crystals that are bonded in three dimensions, it lay typically 13% above single crystals' measured values and 50% above polycrystals', and one in ten was off by a factor of 2. None of those was a metal or a magnet, or held hydrogen."}, "notes": ["The crystal is taken as perfectly ordered, and any mixing of its elements on one kind of site, as in a solid solution, would usually lower the conductivity, and greatly if their masses differ widely.", "The conductivity is a mean over directions, for the perfect lattice as it is at 0 K, whether or not that survives to this temperature.", "The force constants were fitted to the forces in 70 randomly displaced supercells, with Born charges found by perturbation theory with PBEsol+U, on the crystal as relaxed in that, with a U of 3.32 eV on Co and 3.5 eV on Fe.", "The forces are those of the antiferromagnetic state that was calculated, at 0 K. Heat that the spins carry is left out, and so is their scattering of phonons. That scattering would lower the lattice's part, above all where the spins are disordered. In our test at 300 K, MnF₂, MnO and MnTe, and NiO and Fe₂O₃ with a U, came out at 0.7 to 1.4 times their measured conductivities, but Cr₂O₃ at 3.4 times.", "The strongest bonds set the cubic forces' share, which says little of a loosely held atom.", "The carriers' medians are weighted by the heat that each mode carries, and that of the free path needn't be the product of the other two. These medians follow whichever modes still carry the heat, so more scattering can raise them.", "Branches are counted from the lowest at each wavevector.", "The phonons' mesh has 1,089 wavevectors, and a listed mode's share of the heat is that of all its equivalent wavevectors together. The modes nearest Γ also stand for the longer waves that the mesh misses, so their shares, and those of the lowest frequencies, depend on the mesh.", "Tunnelling between branches is in the conductivity, and is left out of the shares of the heat and of the medians.", "An element's sites are numbered in the order in which the structure lists them.", "The heat capacity and the diffusivity too are the vibrations' alone.", "Wavevectors q are in the reciprocal axes of the conventional cell.", "The remaining notes are on the crystal's structure and ground state.", "In our tests on oxides, the gap in r²SCAN with a U missed measured ones by 0.5 eV on average, and was about as often too wide as too narrow.", "r²SCAN+U can choose the wrong magnetic order, or give one to a crystal that really has none."], "structure": {"cell": {"a": 4.945, "c": 13.596}, "sites": [["Co", "3a", 0, 0, 0], ["Co", "3a", 0, 0, 0.4787], ["Fe", "3a", 0, 0, 0.2016], ["Ge", "3a", 0, 0, 0.6863], ["O", "9b", 0.0085, 0.6972, 0.5975], ["O", "9b", 0.0465, 0.3499, 0.7534]], "relaxed_in": "r²SCAN+U (U = 2.3 eV on Co and 2.5 eV on Fe)", "starting_structure": "a calculated one from the Alexandria database"}, "values": {"conductivity_W_per_m_K": 7.0, "conductivity_by_axis_W_per_m_K": {"a": 7.4, "b": 7.4, "c": 6.2}, "isotopically_pure_conductivity_W_per_m_K": 7.0, "conductivity_in_100_nm_grains_W_per_m_K": 5.0, "conductivity_by_axis_within_one_100_nm_grain_W_per_m_K": {"a": 5.3, "b": 5.3, "c": 4.3}, "frequency_below_which_heat_is_carried_in_100_nm_grains_cm-1": {"50%": 110, "90%": 233}, "percent_of_heat_by_the_lowest_three_branches_in_100_nm_grains": 80, "lattice_thermal_diffusivity_mm2_per_s": 1.8, "isochoric_heat_capacity_MJ_per_m3_K": 3.95, "heat_carriers": {"median_free_path_nm": 30, "median_speed_km_per_s": 3.9, "median_lifetime_ps": 6.0, "percent_of_heat_capacity_that_carries_half_the_heat": 0.57}, "frequency_below_which_heat_is_carried_cm-1": {"50%": 86, "90%": 207}, "percent_of_heat_by_frequency_cm-1": {"0 to 50": 18, "50 to 100": 40, "100 to 150": 25, "150 to 200": 7, "200 to 250": 5, "250 to 300": 3, "over 300": 3}, "percent_of_heat_by_branch": {"1": 19, "2": 38, "3": 29, "4": 2, "5": 2, "6": 2, "7 to 30": 8}, "modes_that_carry_the_most_heat": [{"branch": 3, "at": "q = (1/11, 0, 0)", "equivalent_wavevectors": 6, "frequency_cm-1": 57, "speed_km_per_s": 7.9, "lifetime_ps": 23, "percent_of_heat": 8.7}, {"branch": 2, "at": "q = (1/11, 0, 0)", "equivalent_wavevectors": 6, "frequency_cm-1": 31, "speed_km_per_s": 4.3, "lifetime_ps": 40, "percent_of_heat": 4.4}, {"branch": 2, "at": "q = (1/11, 0, 1/3)", "equivalent_wavevectors": 6, "frequency_cm-1": 46, "speed_km_per_s": 4.2, "lifetime_ps": 41, "percent_of_heat": 4.3}, {"branch": 2, "at": "q = (0, 1/11, 1/3)", "equivalent_wavevectors": 6, "frequency_cm-1": 46, "speed_km_per_s": 4.2, "lifetime_ps": 32, "percent_of_heat": 3.3}, {"branch": 3, "at": "q = (0, 0, 1/3)", "equivalent_wavevectors": 2, "frequency_cm-1": 60, "speed_km_per_s": 7.2, "lifetime_ps": 23, "percent_of_heat": 3.2}, {"branch": 3, "at": "q = (1/11, 0, 1/3)", "equivalent_wavevectors": 6, "frequency_cm-1": 80, "speed_km_per_s": 7.2, "lifetime_ps": 7.2, "percent_of_heat": 2.2}, {"branch": 3, "at": "q = (1/11, 1/11, 0)", "equivalent_wavevectors": 6, "frequency_cm-1": 97, "speed_km_per_s": 7.6, "lifetime_ps": 7.4, "percent_of_heat": 2.0}, {"branch": 1, "at": "q = (0, 1/11, 1/3)", "equivalent_wavevectors": 6, "frequency_cm-1": 44, "speed_km_per_s": 4.1, "lifetime_ps": 19, "percent_of_heat": 1.9}], "heat_capacity_weighted_anharmonic_linewidth_percent_of_frequency": 2.6, "cubic_forces_at_classical_thermal_displacements_percent_of_harmonic": 20, "four_phonon_percent_of_heat_carrying_phonons_scattering": 7, "tunnelling_percent_of_conductivity": 7}, "ground_state": {"method": "r²SCAN+U", "program": "dft", "energy_above_hull_meV_per_atom": 41, "magnetic_order": "antiferromagnetic"}, "notes_on_the_results": {"notes": ["The conductivity would be 7% higher without four-phonon scattering, and unchanged in the relaxation-time approximation.", "Our own correction for the longest sound waves, which phono3py's mesh samples poorly, gives 13% of the conductivity.", "The grains' walls are taken to scatter every phonon. The conductivity in grains includes 0.49 W/(m K) of tunnelling, which was calculated again with the walls' scattering added to the modes' widths. The values by axis within one grain include tunnelling.", "Tunnelling isn't calculated again for the mean values without four-phonon scattering and with one isotope of each element, but is held at 0.49 W/(m K).", "By the fitted force constants, the lowest optical mode at Γ is 178 cm⁻¹, moving the atoms mostly along c, with 68% of its kinetic energy on Co (61% on Co2) and 23% on Fe; and the lowest mode of the waves that double the cell, at q = (0, 0, 3/2), is 110 cm⁻¹, moving the atoms mostly perpendicular to c, with 34% of its kinetic energy on Co (24% on Co1 and 10% on Co2), 32% on Ge and 26% on O (15% on O2 and 11% on O1). A mode can be low because its atoms are heavy, so these shares needn't show which atom is held most loosely.", "A separate calculation of its harmonic spectrum, by frozen waves, found no imaginary mode at its own wavevectors."]}, "run_times": {"this_property": ["Drawing of randomly displaced supercells: 2 s on 4 vCPUs (AMD EPYC).", "r²SCAN+U single point, 74 runs (spin-polarised): from 19 s (60 atoms, 6 k-points) to 1.7 min (100 atoms, 4 k-points) on 16 vCPUs, summing to 59 min.", "PBEsol+U single point, 4 runs (20 atoms, spin-polarised): from 8 s (32 k-points, light settings) to 18 s (50 k-points) on 4 vCPUs (AMD EPYC), summing to 49 s.", "PBEsol+U single point (20 atoms, 242 k-points, spin-polarised): 14 s on 16 vCPUs (AMD EPYC).", "PBEsol+U search for the lowest filling of the orbitals, 2 runs (20 atoms, 16 k-points, spin-polarised, light settings): 6 to 50 s each on 4 vCPUs (AMD EPYC).", "PBEsol+U relaxation (20 atoms, 50 k-points, spin-polarised, 6 steps): 12 s on 16 vCPUs (AMD EPYC).", "PBEsol+U single point with band energies, 2 runs (20 atoms, 242 k-points, spin-polarised): 15 s (bands at 17 k-points) and 25 s (bands at 69 k-points) on 16 vCPUs (AMD EPYC).", "PBEsol+U DFPT permittivity and Born charges with their ground state (20 atoms, 98 k-points, further k-points of its own for the field's response, spin-polarised): 41 s on 16 vCPUs (AMD EPYC).", "phono3py and FourPhonon, phonon Boltzmann transport with three-phonon scattering and randomly sampled four-phonon processes, after a fit of force constants to given forces (10 atoms, 1,089 three-phonon q-points): 4.2 min on 16 vCPUs (Intel Xeon).", "Together these used 18 vCPU-hours."]}}